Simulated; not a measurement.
{"formula": "SrHgGeSe4", "space_group": "Ama2", "property": "second-order optical susceptibility", "method": {"name": "r²SCAN perturbation theory to third order, for the electrons at low frequency with the ions held, on the structure from r²SCAN+rVV10", "program": "The DFT code, with our own scripts for the figures over directions", "known_error": "In our tests on CdTe, ZnGeP₂, GaAs and ZnO, whose gaps in r²SCAN are under 1.5 eV, the largest entries were 1.2, 1.2, 1.35 and 3.2 times those measured with infrared light (ZnO's by Zu et al., arXiv:2304.14532), and a smaller entry was far rougher."}, "notes": ["The response has local fields but no excitons, and keeps r²SCAN's own gap, which is about 1.5 eV on its k-mesh, though a mesh can miss the band edges.", "d is half of χ⁽²⁾, in Voigt's notation with x, y and z along a, b and c. Symmetry, and Kleinman's at low frequency, gives the entries that aren't listed, and all change sign in the inverted crystal.", "A powder's d is Kurtz and Perry's root mean square over orientations, which ignores phase matching. The largest d is a size, without its sign.", "A direction in square brackets is a lattice vector's.", "The tests that give the known error had no compound of Hg.", "The values leave out spin–orbit coupling.", "The remaining notes are on the crystal's structure and ground state.", "The gap in r²SCAN+rVV10 is typically 20 to 30% too narrow, by our tests."], "values": {"powder_d_pm_per_V": 19.9, "largest_d_with_pump_and_harmonic_polarised_alike_pm_per_V": 30.2, "light_polarised_for_that_d": "along [011]", "d_pm_per_V": {"d32": -28.2, "d31": 15.7, "d33": 14.1}, "refractive_indices_for_light_polarised": {"along a": 2.382, "along b": 2.551, "along c": 2.851}, "miller_ratio_pm_per_V": 0.104}, "structure": {"cell": {"a": 10.827, "b": 10.739, "c": 6.687}, "sites": [["Sr", "4a", 0, 0, 0], ["Hg", "4b", 0.25, 0.1675, 0.4406], ["Ge", "4b", 0.25, 0.2821, 0.9834], ["Se", "4b", 0.25, 0.0896, 0.8022], ["Se", "4b", 0.25, 0.4357, 0.7379], ["Se", "8c", 0.0755, 0.2709, 0.1973]], "relaxed_in": "r²SCAN+rVV10", "starting_structure": "a measured one from the Crystallography Open Database"}, "ground_state": {"method": "r²SCAN+rVV10", "program": "dft", "energy_above_hull_meV_per_atom": 0, "magnetic_order": "none"}, "notes_on_the_results": {"notes": ["Miller's ratio is the powder's d over the cube of the mean linear susceptibility. The run bounds its own numerical error at 0.03 pm/V in an entry of d."]}, "run_times": {"this_property": ["r²SCAN DFPT Raman tensors and χ⁽²⁾ with their ground state (14 atoms, 48 k-points, 144-point k-mesh for the density and further k-points of its own for the field's response): 20 min on 16 vCPUs (Intel Xeon)."]}}